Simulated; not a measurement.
{"formula": "Ba2SmCu3O6", "space_group": "P4/mmm", "property": "relaxed structure and formation energy", "method": {"name": "r²SCAN+U (U = 3 eV on Cu)", "program": "our DFT code", "known_error": "On oxides, oxysalts and halides of mono- and divalent Cu in our tests, each left out of the fit of its elements' energies, it missed measured formation enthalpies by 0.02 eV per atom on average. Its competing phases and elements may have used one too. Put on one zero, their energies agreed within 0.13 meV per atom in nine of ten, but about one magnetic run in fifty ended in another state."}, "notes": ["A learned potential took the relaxation's first steps, and DFT finished it. No distortion of lower symmetry was looked for, except any that an order of spins or orbitals brings, so the crystal may be unstable against one.", "The hull is built from a list of measured and predicted phases of these elements, in the same method. Most of those were relaxed by a learned potential and then loosely by DFT, which in a few left the potential's cell as it was.", "The energies of the metals with a U, and of O₂, F₂ and Cl₂, each have a shift that is fitted to measured formation enthalpies.", "A label such as Cu1 counts that element's sites, in the structure's order.", "The formation energy is relative to bcc Ba, rhombohedral Sm, Cu's fitted energy and O₂'s fitted energy.", "Our list of phases has no other structure of this formula, so none was compared.", "Sm is calculated as trivalent, with its 4f electrons held in the core, so their moment and levels are left out. Its PAW file is pslibrary's, regenerated with an added f projector that was set by agreement with VASP.", "Holding 4f in the core leaves false steps in formation energy from one lanthanide to the next. In our tests against measurement, and relative to La₂O₃, the sesquioxides in plain r²SCAN are bound too weakly by 0.4 eV for each Pr, 0.25 for Nd and 0.1 for Sm, and too strongly by up to 0.1 for Tb to Er and 0.2 for Tm. Gd's and Lu's, with 4f in the valence, are 0.15 and 0.2 too weak on that scale. The steps are smaller in alloys. The energy above the hull mostly cancels these steps. A frozen 4f shell overstates the lanthanides' contraction. In our r²SCAN tests against measured cells, insulators' volumes were typically 2% too large with Pr or Nd and 1 to 2% too small with Dy to Tm, against 0.5% too large with Y, La or Lu. Sm's empty 4f level may really lie below the conduction band, and narrow the gap.", "Its gap is called direct or indirect in the zone of the magnetic cell, which is twice as large as the crystal's primitive cell and folds its bands.", "In our tests on ten oxides and oxychlorides of divalent Cu, the gap in r²SCAN with a U missed measured ones by 0.4 eV on average, and was from 1.0 too narrow to 0.4 too wide.", "r²SCAN+U can choose the wrong magnetic order, or give one to a crystal that really has none."], "caution": "Some of these results are doubtful; see the notes after them.", "structure": {"cell": {"a": 3.88, "c": 11.887}, "sites": [["Ba", "2g", 0, 0, 0.3071], ["Sm", "1a", 0, 0, 0], ["Cu", "1d", 0.5, 0.5, 0.5], ["Cu", "2h", 0.5, 0.5, 0.1431], ["O", "2h", 0.5, 0.5, 0.3477], ["O", "4i", 0, 0.5, 0.1252]], "relaxed_in": "r²SCAN+U (U = 3 eV on Cu)", "before_relaxation": {"source": "a calculated one from the Materials Project", "space_group": "P4/mmm", "cell": {"a": 3.909, "c": 12.16}, "sites": [["Ba", "2g", 0, 0, 0.3049], ["Sm", "1a", 0, 0, 0], ["Cu", "1d", 0.5, 0.5, 0.5], ["Cu", "2h", 0.5, 0.5, 0.1375], ["O", "2h", 0.5, 0.5, 0.3513], ["O", "4i", 0, 0.5, 0.1246]]}}, "values": {"formation_energy_eV_per_atom": -2.177, "energy_above_hull_meV_per_atom": 0, "band_gap_eV": 0.79, "gap_is_direct": false, "least_direct_gap_eV": 1.38, "density_g_per_cm3": 6.6, "volume_Å3_per_atom": 14.91, "magnetic_order_without_4f_moments": "antiferromagnetic", "kind_of_order_is_decided_in_this_method": true, "net_moment_without_4f_moments_μB_per_formula_unit": 0.0, "dimensions_of_bonding": 3, "is_polar": false, "nearest_neighbours_Å": {"Cu–O": 1.81, "Sm–O": 2.45, "Ba–O": 2.79}, "neighbours": {"Ba": "8 O (4 at 2.79 and 4 at 2.91 Å)", "Sm": "8 O at 2.45 Å [SmO₈ cube]", "Cu1": "2 O at 1.81 Å (180° apart)", "Cu2": "5 O (4 at 1.95 and 1 at 2.43 Å) [CuO₅ square pyramid]", "O1": "2 Cu at 1.81 and 2.43 Å (180° apart) and 4 Ba at 2.79 Å", "O2": "2 Cu at 1.95 Å (167° apart), 2 Sm at 2.45 Å and 2 Ba at 2.91 Å"}, "shortest_distances_of_other_pairs_Å": {"Sm–Cu": 3.23, "Ba–Cu": 3.37, "Cu–Cu": 3.4, "Ba–Sm": 3.65, "Ba–Ba": 3.88, "Sm–Sm": 3.88}, "lowest_mixture_of_other_formulas": [{"formula": "Ba4Sm2Cu6O13", "space_group": "Pmmm", "share_of_atoms": 0.521, "formation_energy_eV_per_atom": -2.126, "structure_is_by_analogy": true}, {"formula": "BaCu2O2", "space_group": "I4_1/amd", "share_of_atoms": 0.208, "formation_energy_eV_per_atom": -1.573, "structure_is_from": "the Materials Project"}, {"formula": "BaSm2CuO5", "space_group": "Pnma", "share_of_atoms": 0.188, "formation_energy_eV_per_atom": -2.997, "structure_is_from": "the Materials Project"}, {"formula": "BaCuO2", "space_group": "Cmcm", "share_of_atoms": 0.083, "formation_energy_eV_per_atom": -1.914, "structure_is_from": "the Materials Project"}], "energy_above_that_mixture_meV_per_atom": -21}, "notes_on_the_results": {"notes": ["The relaxed crystal is itself among the listed phases, one from the Materials Project, and the Materials Project or the COD lists a sample in its space group.", "Occupations of the d shells' natural orbitals, out of 1 for each spin, with U = 3 eV on Cu: Cu1, 1.00 × 4, 0.85 in both spins; Cu2, majority 1.00 × 3, 0.98, 0.97 and minority 1.00 × 3, 0.97, 0.43.", "The electrons with a U may settle in several states, and this is the lowest that a search found in this cell."]}, "run_times": {"relaxation_and_ground_state": ["Our DFT code, r²SCAN+U single point, 15 runs: from 14 s (12 atoms, 144 k-points, light settings) to 39 s (24 atoms, 72 k-points, spin-polarised, light settings) on 4 vCPUs (AMD EPYC), summing to 6.2 min.", "Our DFT code, r²SCAN+U single point, 4 runs (spin-polarised): from 17 s (12 atoms, 486 k-points) to 26 s (24 atoms, 72 k-points, light settings) on 16 vCPUs (AMD EPYC), summing to 81 s.", "Our DFT code, r²SCAN+U search for the lowest filling of the orbitals, 2 runs (spin-polarised, light settings): 17 s (24 atoms, 8 k-points) and 55 s (12 atoms, 16 k-points) on 4 vCPUs (AMD EPYC).", "Our DFT code, r²SCAN+U relaxation, 2 runs (spin-polarised): 29 s (12 atoms, 196 k-points, 11 steps) and 29 s (24 atoms, 64 k-points, 6 steps) on 16 vCPUs (AMD EPYC).", "Our DFT code, r²SCAN+U single point with band energies, 2 runs (24 atoms, 100 k-points, spin-polarised): 21 s (bands at 12 k-points) and 37 s (bands at 59 k-points) on 16 vCPUs (AMD EPYC).", "Together these used 82 vCPU-minutes."]}}